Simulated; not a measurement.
{"formula": "CaMgIn2Cl6", "space_group": "R-3", "property": "orbital make-up of the electronic states", "method": {"name": "r²SCAN+rVV10, with Löwdin's projections of the states", "program": "our DFT code", "known_error": "In our tests on 61 crystals, our DFT code and VASP agreed within 0.05 eV on a centre and 1 point on a share nine times in ten, but another choice of orbitals often changes a share by 10 to 60% of itself, and typically moves a centre by 0.1 eV, or by 0.3 for an early metal's d and 0.7 for a metal's p."}, "notes": ["Our DFT code projects the states on free atoms' orbitals, made orthogonal by Löwdin's method, and our own script averages over energy, so counts and shares are approximate.", "A shell's centre is the mean energy of the middle 80% of its filled states, over all its element's atoms, and its marks are the means around their 10% and 90% points. Its count includes its share of the bonds, so a formally empty shell has one too.", "Energies are from the valence-band top, and states are counted down to −17 eV. A shell may have gaps between its marks, so its centre is a mean and needn't be a level. Weight in a distant band can pull a mark far out, and the centre too.", "The shares of the highest filled and the lowest empty state are means over any states that are degenerate with them. Those within 0.3 eV can differ, since a flatter band nearby can outweigh that state.", "The rest of the states lies in shells that aren't named, such as most elements' outer s, or in no orbital, as between the atoms. Most metals' empty p shells aren't projected on, so their neighbours' counts and shares take in part of that weight.", "The empty d shell of Ca is projected on for the shares, and not for the counts.", "The d shell of Ca is wide enough to take in part of the neighbours' states, so its weight in the filled states can be too high.", "These states are calculated without spin–orbit coupling, which would split In 5p.", "The remaining notes are on the crystal's structure and ground state.", "The gap of a halide in r²SCAN+rVV10 is typically 25 to 35% too narrow, by our tests."], "caution": "The crystal's structure or ground state is in some doubt; see the notes after the results.", "values": {"filled_shells": {"In 5s": {"electrons_per_atom": 2.0, "centre_eV": -1.73, "lower_mark_eV": -4.1, "upper_mark_eV": -0.1}, "In 5p": {"electrons_per_atom": 0.7, "centre_eV": null, "lower_mark_eV": null, "upper_mark_eV": -1.7}, "Cl 3p": {"electrons_per_atom": 5.7, "centre_eV": -2.45, "lower_mark_eV": -3.9, "upper_mark_eV": -1.3}}, "shares_within_0.3_eV_of_the_valence_band_top_percent": {"In 5s": 54, "Cl 3p": 43, "In 5p": 1, "Ca 3d": 1, "the rest": 1}, "shares_within_0.3_eV_of_the_conduction_band_bottom_percent": {"In 5p": 82, "Cl 3p": 4, "Ca 3d": 4, "In 5s": 1, "the rest": 9}, "shares_of_the_highest_filled_state_percent": {"In 5s": 53, "Cl 3p": 46, "In 5p": 1, "the rest": 1}, "shares_of_the_lowest_empty_state_percent": {"In 5p": 82, "Ca 3d": 4, "Cl 3p": 4, "the rest": 11}}, "structure": {"cell": {"a": 7.302, "c": 17.171}, "sites": [["Ca", "3a", 0, 0, 0], ["Mg", "3b", 0, 0, 0.5], ["In", "6c", 0, 0, 0.2637], ["Cl", "18f", 0.0206, 0.4463, 0.2502]], "relaxed_in": "r²SCAN+rVV10", "starting_structure": "a calculated one from the Alexandria database"}, "ground_state": {"method": "r²SCAN+rVV10", "program": "our DFT code", "energy_above_hull_meV_per_atom": 24, "magnetic_order": "none"}, "notes_on_the_results": {"notes": ["Part of In 5p lies far down, among the s bands, which pull its lower mark down to −14.7 eV, and can pull its centre too, which comes out at −4.76 eV, so neither is given as a value.", "The remaining notes are on the crystal's structure and ground state.", "The crystal's relaxation moved far from the starting structure.", "The crystal's relaxation began in space group R3 with 10 atoms in the primitive cell, and ended within 0.03 Å of the higher symmetry of space group R-3."]}, "run_times": {"this_property": ["Our DFT code, r²SCAN+rVV10 single point with density of states, 2 runs (10 atoms, 5×5×5 k-mesh, 10×10×10 k-mesh for the density of states): 25 to 30 s each on 16 vCPUs (Intel Xeon).", "Of these, the runs added for the analysis of the shells (methods run: r²SCAN+rVV10) used 6.7 vCPU-minutes.", "Of these, the runs added for the analysis of the band edges (methods run: r²SCAN+rVV10) used 8.0 vCPU-minutes.", "A calculation may also rest on runs that weren't added for it."]}}